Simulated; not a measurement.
{"film": "amorphous In–Ga–Zn oxide (In:Ga:Zn = 4:1:1)", "defect": "one added H", "method": "Plane-wave PAW DFT in VASP 6.6.1, with the potentials In_d, Ga_d_GW, Zn, O and H, at 450 eV, in a periodic amorphous cell of about 72 metal atoms, made self-consistent at the one k-point (¼, ¼, ¼). Each run begins with a rough one in PBEsol, which in a charged cell gives a BRMIX warning, as it starts from neutral atoms. Every run is a single point at a structure that r²SCAN relaxed in our DFT code, in a cell that a learned potential had quenched. A defect's structure is a minimum from a search about one site. It needn't be the lowest there, nor its charge the stable one. The cell has one defect for about 100 O, and a uniform background cancels any charge. Its O are matched to the perfect film's by the least movement, which also names any vacant site, and a distance from the defect is from the nearest of that site and its H. r²SCAN and LAK are meta-GGAs, and HSE06 is a screened hybrid. A shift is a core electron's binding energy, as XPS sees it, less its element's mean in the perfect cell. An initial-state shift has no hole, and is that of the depth of r²SCAN's 1s level, for the metals too. A shift with the hole comes from the cost in total energy of taking an electron from one atom's O 1s, In 3d, Ga 2p or Zn 2p shell and out of the cell, while the valence electrons relax, without spin, and the atoms and the other core electrons are held. That cost less the 1s level's depth is set against its mean over eight O, or two atoms of that metal, drawn at random from the perfect cell, and the difference is added to the initial-state shift. A defect's cell is aligned with the perfect one on the levels of the half of the atoms that lie furthest from the defect. The atoms described are any hydroxyl's O, the nearest metal to any H on metal and, where electrons are trapped, the nearby metal or pair of metals whose spheres gain most s electrons in r²SCAN. Beside an H, those must also match the metals that hold the electrons in our DFT code. If that leaves no O or no metal, the most changed one is added, which is that within 4 Å whose 1s level the defect moves most, up or down. In, Ga and Zn count as bonded to O within 2.65, 2.35 and 2.5 Å, and to H within 2.45, 2.2 and 2.25, and H to O within 1.3.", "film's_making": "The film is modelled by 7 cubic, periodic and stoichiometric cells of 174 atoms, with no surface and no hydrogen of their own. A learned potential cooled each from a melt, at 10 K/ps from 1,900 to 700 K, at no pressure. 1 more of this film's cells was dropped for beginning to crystallise. r²SCAN relaxed the cells to zero pressure, though a cube keeps a shear stress of about 1 GPa, and aged them: it put a vacancy (neutral, and +2) or a proton at each O, or a hydride beside each metal atom, relaxed, undid that and relaxed again, and kept any form that was over 0.04 eV lower with no O–O or metal–metal bond. A wider search can still find lower ones. A sputtered or ALD film isn't made so, and its structure may differ.", "known_errors": "An initial-state shift can have the wrong sign beside a defect: in our first 450 or so defects, r²SCAN's hole added 0.4 to 1.0 eV at a hydroxyl, and took 0.3 to 1.0 eV from a metal with trapped electrons, 0.2 ± 0.1 from a hydride's metal and 0.1 ± 0.2 from an O beside a vacancy. Beside a charged defect that was alone, with no free carriers, the shifts would be roughly 0.2 eV higher for each positive charge and lower for each negative one, which can be 100% of them, and that isn't added. The few drawn atoms leave the zero of the shifts with a hole unsure by about 0.04 eV, or 8% of a shift of 0.5 eV. In five defects' cells, a cutoff of 600 eV or four k-points moved r²SCAN's shifts by at most 0.01 eV, or 2% of their mean size. Between gases, such shifts were within about 5% of those of PySCF with all electrons, though each metal had only two or three gases. No larger cell was tried, and no second code has repeated a film.", "lab_check": "Against hydroxyls' measured O 1s shifts in eight crystalline hydroxides and oxyhydroxides, r²SCAN's were 14% (0.16 eV) off on average, mostly too small, which passes our bar of 25%. LAK's and HSE06's were 12% off. In amorphous InGaZnO₄, ZnGa₂O₄ and ZnAl₂O₄, seven separations of O 1s from a metal's line, less the same in that metal's own oxide, were 92% (0.23 eV) off in r²SCAN, which misses that bar, though the sources themselves scatter by 0.1 to 0.3 eV. The shifts of metal–metal bonds in GaSe and InSe had the right sign and were 33% too small, but are too few for a test. No shift at a vacancy or a hydride was checked.", "series": "XPS shifts: added H atoms in amorphous In–Ga–Zn oxide (In:Ga:Zn = 4:1:1)", "cell": {"name": "cell 3, site 84", "atoms_with_no_defect": "In48 Ga12 Zn12 O102", "side_Å": 13.18, "film's_density_g/cm³": 6.37}, "charge": "+1", "hydrogen_is": "a hydroxyl", "atoms_within_4_Å_of_the_defect_or_described_below,_by_their_numbers_in_this_cell,_xyz_in_Å": "H 174: 0.00 0.00 0.00; O 172: 0.60 -0.79 0.10; O 121: -0.85 1.58 -0.13; Zn 66: -0.17 -1.98 1.54; O 162: -1.32 -0.54 -2.19; In 34: 0.13 -1.94 -1.77; Ga 59: -1.38 1.25 -1.88; In 36: 2.45 0.54 0.86; O 109: 2.14 1.92 -0.58; In 16: -1.94 1.66 1.58; O 104: 0.10 1.85 2.39; O 106: -2.00 -2.26 1.09; In 8: 0.51 3.18 -0.55; O 127: 2.05 -0.48 2.59; O 147: -3.30 0.37 0.46; O 86: -0.09 2.43 -2.46; O 84: -2.03 -0.13 2.82; In 22: 0.15 0.28 3.77; Ga 58: -3.35 -1.02 1.61; O 77: -0.22 -3.76 -0.87; O 136: 1.71 -1.72 -3.04; O 75: 3.92 -0.50 -0.27", "atoms": [{"line": "O 1s of atom 172", "is": "a hydroxyl's O", "neighbours_(and_how_many_O_each_metal_has)": "Zn at 2.02 Å (4 O), In at 2.25 Å (5 O), In at 2.40 Å (5 O); H at 0.992 Å", "from_the_defect_Å": 0.99, "in_the_perfect_film": "Zn at 2.00 Å (4 O), In at 2.11 Å (5 O), In at 2.36 Å (5 O), In at 2.41 Å (5 O)", "moved_from_there_Å": 1.05, "initial-state_shift_in_r²SCAN_eV": 0.88, "of_which_the_change_from_the_perfect_film_eV": 0.85, "shift_with_the_hole_eV": {"r²SCAN": 1.48, "LAK": 1.6, "HSE06": 1.48}}, {"line": "Ga 2p of atom 59", "is": "the most changed metal within 4 Å", "neighbours": "O at 1.81, 1.82, 1.85 and 1.86 Å; nearest metal In at 3.02 Å", "from_the_defect_Å": 2.65, "in_the_perfect_film": "O at 1.83, 1.83, 1.86 and 1.86 Å; nearest metal In at 2.92 Å", "moved_from_there_Å": 0.37, "initial-state_shift_in_r²SCAN_eV": -0.58, "of_which_the_change_from_the_perfect_film_eV": -0.39, "shift_with_the_hole_eV": {"r²SCAN": -0.51, "LAK": -0.6, "HSE06": -0.52}}], "other_atoms_within_4_Å": {"columns": "the atom (and its neighbours), its distance from the defect in Å, its initial-state shift in r²SCAN, and the change in that from the perfect film, in eV", "rows": ["O 121 (In2Ga) 1.80 -0.24 -0.26", "Zn 66 (4 O) 2.51 0.14 -0.04", "O 162 (In2Ga) 2.61 -0.36 -0.39", "In 34 (5 O) 2.63 -0.05 -0.01", "In 36 (5 O) 2.65 -0.13 -0.14", "O 109 (In3) 2.93 -0.56 -0.06", "In 16 (5 O) 3.01 -0.02 0.03", "O 104 (In3) 3.02 -0.17 0.00", "O 106 (Ga2Zn) 3.21 -0.25 -0.17", "In 8 (5 O) 3.27 -0.18 -0.37", "O 127 (In4) 3.34 -0.32 -0.01", "O 147 (In2Ga) 3.36 -0.74 -0.26", "O 86 (In2Ga) 3.46 -0.49 -0.08", "O 84 (In3Ga) 3.48 -0.20 -0.06", "In 22 (6 O) 3.78 0.19 0.00", "Ga 58 (5 O) 3.86 -0.17 -0.15", "O 77 (In3) 3.86 -0.22 -0.07", "O 136 (InGaZn) 3.89 0.12 0.14", "O 75 (In2Zn2) 3.96 -0.08 -0.07"]}, "initial-state_shifts_in_r²SCAN_of_the_cell's_101_O_other_than_a_hydroxyl's": {"mean_change_from_the_perfect_film_of_the_12_within_4_Å_eV": -0.11, "greatest_eV": {"here": 0.86, "at_the_same_sites_in_the_perfect_film": 0.9}, "number_over_+0.8_eV": {"here": 2, "at_the_same_sites_in_the_perfect_film": 2}}, "rough_addition_to_the_shifts_beside_the_defect_if_it_were_alone,_with_no_background_or_free_carriers,_as_a_point_charge_in_the_film's_calculated_static_permittivity_eV": 0.18, "mean_seconds_for_one_hole_on_16_vCPUs,_with_the_last_two_starting_from_r²SCAN's_orbitals": {"the start in PBEsol": 253, "r²SCAN": 416, "LAK": 604, "HSE06": 2398}, "run_times": ["r²SCAN ground state, with core levels and field gradients, in VASP, 2 runs (174 to 175 atoms): 542 to 561 s each on 16 vCPUs (AMD EPYC, Intel Xeon).", "single points with a core hole in r²SCAN, then LAK, then HSE06, in VASP, 2 runs (175 atoms): 3,647 to 3,699 s each on 16 vCPUs (AMD EPYC, Intel Xeon).", "LAK ground state, with core levels and field gradients, in VASP (175 atoms): 529 s on 16 vCPUs (AMD EPYC).", "HSE06 ground state, with core levels and field gradients, in VASP (175 atoms): 3,237 s on 16 vCPUs (AMD EPYC)."]}